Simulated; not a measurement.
{"formula": "FeNi6Al", "space_group": "P4/mmm", "property": "magnetic moments under pressure", "method": {"name": "r²SCAN, from cells of slightly less and more volume with the shape and atoms relaxed, at 0 K", "program": "dft", "known_error": "In our tests of r²SCAN on three strongly magnetic metals, the net moment's fall with pressure was within 12% of the measured one in two of them, but three times too small in YFe₂, and in 29 crystals whose d ln m/d ln V was 1 or more, another meta-GGA found no magnetic order in half, and typically differed by a factor of two in the rest."}, "notes": ["The remaining notes are on the crystal's structure and ground state.", "r²SCAN puts the magnetic metals Cr, Fe and Co too low in energy beside many of their compounds, so one that has been made can seem unstable, most of all where that element is among its competing phases.", "r²SCAN can give a metal moments that are too large, or that the real one lacks, and can choose the wrong order."], "values": {"log_moment_slope_with_log_volume": 0.54, "hydrostatic_bulk_modulus_GPa": 206}, "structure": {"cell": {"a": 3.525, "c": 7.029}, "sites": [["Fe", "1a", 0, 0, 0], ["Ni", "1c", 0.5, 0.5, 0], ["Ni", "1d", 0.5, 0.5, 0.5], ["Ni", "4i", 0, 0.5, 0.2466], ["Al", "1b", 0, 0, 0.5]], "relaxed_in": "r²SCAN", "starting_structure": "a calculated one from the Alexandria database"}, "ground_state": {"method": "r²SCAN", "program": "dft", "energy_above_hull_meV_per_atom": 1, "magnetic_order": "ferromagnetic"}, "notes_on_the_results": {"notes": ["With 2% less and more volume (steps of 0.02 in ln V), and the shape and atoms relaxed, in the same magnetic order, the pressure changes by +4.32 and −3.93 GPa, which is a bulk modulus of 206 GPa. Each 1% of volume changes a by 0.34% and c by 0.32%.", "The integral of the spin density's size, which is 0.98 μB per atom, changes by −1.07% when squeezed and by +1.08% when stretched, so d ln m/d ln V is 0.54. The net moment changes by −0.046 and +0.048 μB per formula unit."]}, "run_times": {"this_property": ["r²SCAN relaxation in a fixed cell, 5 runs (8 atoms, 980 k-points, spin-polarised): from 12 s (1 step) to 17 s (3 steps) on 16 vCPUs (AMD EPYC), summing to 75 s."]}}